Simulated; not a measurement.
{"formula": "Sr3CuIrO6", "space_group": "C2/c", "property": "lattice thermal conductivity", "of": {"temperature_K": 300}, "method": {"name": "the phonons' Boltzmann equation with three-phonon, four-phonon and isotope scattering but none by spins, and wave-like tunnelling between branches, on forces from r²SCAN", "program": "The DFT code, phono3py 4.13 and FourPhonon 1.3, with our own scripts for the force constants", "known_error": "In our test of r²SCAN near 300 K on 44 crystals that are bonded in three dimensions, it lay typically 13% above single crystals' measured values and 50% above polycrystals', and one in ten was off by a factor of 2. None of those was a metal or a magnet, or held hydrogen."}, "notes": ["Those differ slightly, which adds to the error of any difference between the runs, and can by itself fail a check.", "The conductivity is a mean over directions, for the perfect lattice as it is at 0 K, whether or not that survives to this temperature.", "The force constants were fitted to the forces in 70 randomly displaced supercells, with Born charges found by perturbation theory with PBEsol+U, on the crystal as relaxed in that, with a U of 7 eV on Cu and 2.5 eV on Ir.", "The strongest bonds set the cubic forces' share, which says little of a loosely held atom.", "The carriers' medians are weighted by the heat that each mode carries, and that of the free path needn't be the product of the other two. These medians follow whichever modes still carry the heat, so more scattering can raise them.", "Branches are counted from the lowest at each wavevector.", "The phonons' mesh has 250 wavevectors, and a listed mode's share of the heat is that of all its equivalent wavevectors together. The modes nearest Γ also stand for the longer waves that the mesh misses, so their shares, and those of the lowest frequencies, depend on the mesh.", "Tunnelling between branches is in the conductivity, and is left out of the shares of the heat and of the medians.", "The grains' walls are taken to scatter every phonon. The values by axis within one grain have the bulk crystal's tunnelling.", "An element's sites are numbered in the order in which the structure lists them.", "The heat capacity and the diffusivity too are the vibrations' alone.", "Wavevectors q are in the reciprocal axes of the conventional cell.", "The values leave out spin–orbit coupling.", "The remaining notes are on the crystal's structure and ground state.", "The magnetic orders were compared without spin–orbit coupling, which is strong on Ir, and can change which is lowest.", "r²SCAN can choose the wrong magnetic order, or give one to a crystal that really has none."], "caution": "The crystal's structure or ground state is in some doubt; see the notes after the results.", "values": {"conductivity_W_per_m_K": 4.7, "conductivity_by_axis_W_per_m_K": {"a": 5.2, "b": 3.7, "c": 5.3}, "principal_conductivities_W_per_m_K": [3.7, 4.6, 5.8], "isotopically_pure_conductivity_W_per_m_K": 4.7, "conductivity_in_100_nm_grains_W_per_m_K": 3.4, "conductivity_by_axis_within_one_100_nm_grain_W_per_m_K": {"a": 3.7, "b": 2.6, "c": 3.8}, "frequency_below_which_heat_is_carried_in_100_nm_grains_cm-1": {"50%": 70, "90%": 176}, "percent_of_heat_by_the_lowest_three_branches_in_100_nm_grains": 65, "lattice_thermal_diffusivity_mm2_per_s": 1.9, "isochoric_heat_capacity_MJ_per_m3_K": 2.5, "heat_carriers": {"median_free_path_nm": 30, "median_speed_km_per_s": 2.7, "median_lifetime_ps": 10, "percent_of_heat_capacity_that_carries_half_the_heat": 0.88}, "frequency_below_which_heat_is_carried_cm-1": {"50%": 62, "90%": 149}, "percent_of_heat_by_frequency_cm-1": {"0 to 25": 9, "25 to 50": 30, "50 to 75": 29, "75 to 100": 13, "100 to 125": 5, "125 to 150": 4, "150 to 175": 3, "175 to 200": 2, "200 to 225": 1, "over 225": 5}, "percent_of_heat_by_branch": {"1": 22, "2": 28, "3": 24, "4": 5, "5": 2, "6": 1, "7 to 66": 18}, "modes_that_carry_the_most_heat": [{"branch": 3, "at": "q = (1/5, 0, 0)", "equivalent_wavevectors": 2, "frequency_cm-1": 35, "speed_km_per_s": 4.8, "lifetime_ps": 36, "percent_of_heat": 3.2}, {"branch": 2, "at": "q = (1/5, 0, 0)", "equivalent_wavevectors": 2, "frequency_cm-1": 24, "speed_km_per_s": 3.5, "lifetime_ps": 62, "percent_of_heat": 3.1}, {"branch": 3, "at": "q = (0, 1/5, 0)", "equivalent_wavevectors": 2, "frequency_cm-1": 35, "speed_km_per_s": 5.0, "lifetime_ps": 26, "percent_of_heat": 2.3}, {"branch": 3, "at": "q = (1/5, 1/5, 0)", "equivalent_wavevectors": 4, "frequency_cm-1": 49, "speed_km_per_s": 4.7, "lifetime_ps": 15, "percent_of_heat": 2.3}, {"branch": 3, "at": "q = (0, 1/5, 1/5)", "equivalent_wavevectors": 4, "frequency_cm-1": 62, "speed_km_per_s": 4.7, "lifetime_ps": 12, "percent_of_heat": 2.2}, {"branch": 2, "at": "q = (1/5, 1/5, 0)", "equivalent_wavevectors": 4, "frequency_cm-1": 31, "speed_km_per_s": 3.1, "lifetime_ps": 32, "percent_of_heat": 2.2}, {"branch": 3, "at": "q = (0, 0, 1/5)", "equivalent_wavevectors": 2, "frequency_cm-1": 54, "speed_km_per_s": 5.0, "lifetime_ps": 14, "percent_of_heat": 2.1}, {"branch": 2, "at": "q = (0, 0, 1/5)", "equivalent_wavevectors": 2, "frequency_cm-1": 31, "speed_km_per_s": 3.3, "lifetime_ps": 32, "percent_of_heat": 2.1}], "heat_capacity_weighted_anharmonic_linewidth_percent_of_frequency": 1.9, "cubic_forces_at_classical_thermal_displacements_percent_of_harmonic": 16, "four_phonon_percent_of_heat_carrying_phonons_scattering": 4, "tunnelling_percent_of_conductivity": 8}, "structure": {"cell": {"a": 9.299, "b": 9.75, "c": 6.697, "beta": 91.29}, "sites": [["Sr", "4e", 0, 0.1033, 0.25], ["Sr", "8f", 0.1858, 0.4239, 0.3762], ["Cu", "4e", 0, 0.6875, 0.25], ["Ir", "4c", 0.25, 0.25, 0], ["O", "8f", 0.057, 0.3412, 0.0353], ["O", "8f", 0.1463, 0.0757, 0.9298], ["O", "8f", 0.2109, 0.3178, 0.7159]], "relaxed_in": "r²SCAN", "starting_structure": "a measured one from the Crystallography Open Database"}, "ground_state": {"method": "r²SCAN", "program": "dft", "energy_above_hull_meV_per_atom": 0, "magnetic_order": "antiferromagnetic"}, "notes_on_the_results": {"notes": ["The direction of the lowest principal value lies along b.", "The forces are those of the antiferromagnetic state that was calculated, at 0 K. Its spins then have less symmetry than the crystal, so the fit averages the force constants over their domains, and misses the harmonic forces by 1.0%. Heat that the spins carry is left out, and so is their scattering of phonons. That scattering would lower the lattice's part, above all where the spins are disordered. In our test at 300 K, MnF₂, MnO and MnTe, and NiO and Fe₂O₃ with a U, came out at 0.7 to 1.4 times their measured conductivities, but Cr₂O₃ at 3.4 times.", "The conductivity would be 3% higher without four-phonon scattering, and unchanged in the relaxation-time approximation.", "Our own correction for the longest sound waves, which phono3py's mesh samples poorly, gives 14% of the conductivity.", "Tunnelling isn't calculated again for the mean values without four-phonon scattering, with one isotope of each element and in grains, but is held at 0.36 W/(m K).", "By the fitted force constants, the lowest optical mode at Γ is 102 cm⁻¹, with 70% of its kinetic energy on Sr (44% on Sr1 and 26% on Sr2), 20% on Cu and 10% on O; and the lowest mode of the waves that double the cell, at q = (1/2, 1/2, 0), is 57 cm⁻¹, with 45% of its kinetic energy on Sr (40% on Sr2), 24% on Ir, 16% on Cu and 15% on O.", "A separate calculation of its harmonic spectrum, by frozen waves, found no imaginary mode at its own wavevectors.", "The remaining notes are on the crystal's structure and ground state.", "Without a U, the gap in r²SCAN of a compound with moments on an open d shell can be several times too narrow."]}, "run_times": {"this_property": ["Drawing of randomly displaced supercells: 2 s on 4 vCPUs (AMD EPYC).", "r²SCAN single point, 68 runs (spin-polarised): from 91 s (66 atoms, 18 k-points) to 10 min (110 atoms, 36 k-points) on 16 vCPUs (AMD EPYC), summing to 4.0 h.", "r²SCAN single point, 6 runs (spin-polarised): from 9.2 min (88 atoms, 18 k-points) to 21 min (110 atoms, 18 k-points) on 16 vCPUs (AMD EPYC), summing to 1.7 h.", "PBEsol+U single point, 4 runs (22 atoms, spin-polarised): from 19 s (16 k-points, light settings) to 52 s (32 k-points) on 4 vCPUs (AMD EPYC), summing to 2.3 min.", "PBEsol+U single point (22 atoms, 128 k-points, spin-polarised): 64 s on 16 vCPUs (AMD EPYC).", "PBEsol+U search for the lowest filling of the orbitals, 2 runs (22 atoms, 12 k-points, spin-polarised, light settings): 22 s to 1.7 min each on 4 vCPUs (AMD EPYC).", "PBEsol+U relaxation (22 atoms, 75 k-points, spin-polarised, 6 steps): 59 s on 16 vCPUs (AMD EPYC).", "PBEsol+U single point with band energies, 2 runs (22 atoms, 128 k-points, spin-polarised): 64 s (bands at 24 k-points) and 1.7 min (bands at 196 k-points) on 16 vCPUs (AMD EPYC).", "PBEsol+U DFPT permittivity and Born charges with their ground state (22 atoms, 128 k-points, 128-point k-mesh for the field's response in a reduced basis, spin-polarised): 8.0 min on 32 vCPUs (AMD EPYC).", "phono3py and FourPhonon, phonon Boltzmann transport with three-phonon scattering and randomly sampled four-phonon processes, after a fit of force constants to given forces (22 atoms, 250 three-phonon q-points): 4.7 min on 16 vCPUs (Intel Xeon).", "Together these used 98 vCPU-hours."]}}